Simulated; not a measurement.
{"formula": "ZnInAsTe", "space_group": "R3m", "property": "point defect", "of": {"defect": "As vacancy"}, "method": {"name": "DD-RSH-CAM supercell at one k-point, with the atoms held where r²SCAN+rVV10 left them after a search in PBEsol, and corrected for its size", "program": "VASP 6.6.1, with our DFT code for the band gap and the permittivities, and pydefect 0.10.1 for the correction", "known_error": "Seven anion vacancies' levels were 0.2 eV from measured ones on average."}, "notes": ["Charges from +3 to −3 were calculated, in a supercell of 48 atoms whose images lie 11.4 Å apart. There, at one mean-value k-point, away from Γ, VASP relaxed 19 defect structures with PBEsol, and then, with r²SCAN+rVV10, the best at each charge that the defect held. A relaxation stops, often at its first step in the second functional, once it is predicted to gain under 4 meV more in the first or 8 meV in the second, and that gain is counted. One that runs out of steps may have up to 50 meV left. The size correction (after Kumagai and Oba) uses a static permittivity of 12.9.", "Only the nearest neighbours are listed, so longer bonds may be left out.", "The remaining notes are on the crystal's structure and ground state.", "Without spin–orbit coupling, a narrow gap in r²SCAN+rVV10 of a compound of Sb, Te, Hg or Tl can be too wide as well as too narrow.", "With spin–orbit coupling a gap in r²SCAN+rVV10 is usually too narrow, so it needn't be nearer the real one than the gap without."], "caution": "Some of these results are doubtful; see the notes after them.", "structure": {"cell": {"a": 4.303, "c": 21.095}, "sites": [["Zn", "3a", 0, 0, 0], ["In", "3a", 0, 0, 0.4875], ["As", "3a", 0, 0, 0.1149], ["Te", "3a", 0, 0, 0.6227]], "relaxed_in": "r²SCAN+rVV10", "starting_structure": "a calculated one, made by putting other elements into a structure from the Materials Project or the Crystallography Open Database and relaxing it with the learned potential PET-OMat"}, "values": {"host_band_gap_eV": 1.21, "stable_charges": [3, 1, 0, -1], "further_charges_may_be_stable": true, "transition_levels": [{"charges": "+3/+1", "above_valence_band_eV": 0.16, "below_conduction_band_eV": 1.05}, {"charges": "+1/0", "above_valence_band_eV": 0.79, "below_conduction_band_eV": 0.42}, {"charges": "0/-1", "above_valence_band_eV": 0.79, "below_conduction_band_eV": 0.42}]}, "ground_state": {"method": "r²SCAN+rVV10", "program": "our DFT code", "energy_above_hull_meV_per_atom": 10, "magnetic_order": "none"}, "notes_on_the_results": {"notes": ["VASP then ran DD-RSH-CAM on five of the defect's structures and on the perfect cell, with the atoms held. Those are the states that were stable in r²SCAN or might become so, and the hybrid hasn't tested any other charge. The valence-band top is the perfect cell's highest level, moved by r²SCAN's step from its k-point to the true top, and the gap of 1.2 eV is DD-RSH-CAM's by our DFT code. These values leave out spin–orbit coupling, which narrows the ground state's gap by 0.19 eV. DD-RSH-CAM's share of exact exchange falls from 100% at short range to 10% at long range, which is the inverse of the crystal's electronic permittivity, and is half way between at 0.4 Å.", "As the Fermi level rises through the gap, the defect's charge goes from +3 to +1, then 0, then −1. (+3/+1) lies 0.16 eV above the valence-band top and 1.05 eV below the conduction-band bottom. It takes more than one electron at once (negative U), and there the charge +2 lies 0.34 eV higher. (+1/0) lies 0.79 eV above the valence-band top and 0.42 eV below the conduction-band bottom. (0/−1) lies 0.79 eV above the valence-band top and 0.42 eV below the conduction-band bottom.", "Counting from the valence-band top, the study from r²SCAN+rVV10's energies, in HSE06's gap of 1.0 eV, has (+1/−1) at 0.58 eV. That puts (+1/−1) 0.44 eV below HSE06's conduction-band bottom.", "At a charge of +3, its nearest Zn (at first 2.42 Å away) moves about 0.7 Å outwards, and its 3 nearest In (at first 2.62 Å away) move about 0.6 Å outwards. At a charge of +1, its nearest Zn (at first 2.42 Å away) moves about 0.65 Å outwards, and its 3 nearest In (at first 2.62 Å away) move by up to 0.6 Å outwards and 0.5 Å inwards. At a charge of 0, with one unpaired electron and 45% of the atoms' spin on two In, its nearest Zn (at first 2.42 Å away) moves about 0.6 Å outwards, and its 3 nearest In (at first 2.62 Å away) move by 0.3 to 0.7 Å inwards. At a charge of −1, one In atom nearby moves 1.0 Å towards the site, and then has 2 As at 2.85 Å, 1 Te at 2.97 Å and 2 In at 3.03 Å, while 2 other In atoms move 0.5 Å towards the site.", "That near the valence-band top, and at so high a charge, (+3/+1) may not lie in the gap at all, given the error of the correction for the cell's size.", "The study in r²SCAN has these doubts, which the hybrid hasn't tested. With the Fermi level at the valence-band top, Te on As's site and a distant vacancy of Te together cost 0.8 eV less, so there this vacancy may turn into such a pair.", "The charge 0 is stable by only 0.01 eV, which is within this method's error, so it may not be stable at all."]}, "run_times": {"this_property": ["Our DFT code, r²SCAN DFPT permittivity and Born charges with their ground state (4 atoms, 392 k-points, further k-points of its own for the field's response): 95 s on 4 vCPUs (AMD EPYC 9R45).", "Our DFT code, RPA@r²SCAN dielectric matrix at one q-point with its ground state (4 atoms, 4 k-points, 1,012 empty bands, 150 eV screening cutoff): 5 s on 16 vCPUs (AMD EPYC).", "Our DFT code, DD-RSH-CAM single point (4 atoms, 196 k-points): 34 s on 16 vCPUs (AMD EPYC).", "Our DFT code, DD-RSH-CAM's screened stand-in single point with band energies (4 atoms, 196 k-points, bands at 2 k-points): 59 s on 16 vCPUs (AMD EPYC).", "Our DFT code, r²SCAN single point, 2 runs (4 atoms): 5 s (108 k-points) and 6 s (392 k-points) on 4 vCPUs.", "Our DFT code, r²SCAN single point with band energies, 5 runs (4 atoms, 196 k-points): from 7 s (bands at 4 k-points) to 19 s (bands at 150 k-points) on 4 vCPUs, summing to 52 s.", "Our DFT code, HSE06 single point with band energies (4 atoms, 196 k-points, bands at 2 k-points): 53 s on 16 vCPUs (AMD EPYC).", "Our DFT code, r²SCAN DFPT Γ-point phonons, permittivity and Born charges with their ground state (4 atoms, 392 k-points, further k-points of its own for the field's response): 73 s on 16 vCPUs (AMD EPYC).", "pydefect, finite-size charge corrections, 26 runs: 2 to 3 s each on 4 vCPUs, summing to 54 s.", "Its runs, timed or not, include those on the perfect crystal, and the semilocal search for the defect's structures."]}}